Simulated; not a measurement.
{"formula": "Zn4Se3S", "space_group": "R3m", "property": "point defect", "of": {"defect": "N on S's site"}, "method": {"name": "r²SCAN supercell at one k-point, searched from several starting structures in PBEsol, corrected for its size, and set against HSE06's band edges", "program": "VASP 6.6.1, with our DFT code for the band edges and the permittivity, and pydefect 0.10.1 for the correction", "known_error": "Twenty-four acceptors' levels were 0.26 eV from measured ones on average, and mostly too deep; formation energies were 0.5 eV off for Schottky and Frenkel pairs, nearly all in halides, and a like calculation of neutral oxygen vacancies was 0.8 eV off."}, "notes": ["Charges from +1 to −1 were calculated, in a supercell of 56 atoms whose images lie 10.5 Å apart. There, at one mean-value k-point, away from Γ, VASP relaxed ten defect structures with PBEsol, and then, with r²SCAN, the best at each charge that the defect held. A relaxation stops, often at its first step in the second functional, once it is predicted to gain under 4 meV more in the first or 8 meV in the second, and that gain is counted. One that runs out of steps may have up to 50 meV left. The size correction (after Kumagai and Oba) uses a static permittivity of 9.2 to 9.3 by axis.", "N₂ is taken as no richer than at 1000 K and 1 bar, and all else is at 0 K.", "The remaining notes are on the crystal's structure and ground state.", "The gap in r²SCAN is typically 20 to 30% too narrow, by our tests."], "caution": "Some of these results are doubtful; see the notes after them.", "values": {"host_band_gap_eV": 2.47, "stable_charges": [0, -1], "transition_levels": [{"charges": "0/-1", "above_valence_band_eV": 0.11, "below_conduction_band_eV": 2.36, "kind": "shallow acceptor"}], "formation_energy_with_fermi_level_at_valence_band_top_eV": {"+1": 3.12, "0": 2.79, "-1": 2.9}, "formation_energy_with_fermi_level_in_mid_gap_eV": 1.67, "growth_for_these_energies": {"favours_the_defect": "most", "chemical_potentials_from_elements_at_0_K_eV": {"N": -1.03, "S": -1.96}, "in_equilibrium_with": ["the phases into which the crystal would decompose, in its place", "N₂ gas at 1000 K and 1 bar", "elemental Zn", "solid ZnS from the Materials Project"]}}, "structure": {"cell": {"a": 3.957, "c": 38.791}, "sites": [["Zn", "3a", 0, 0, 0], ["Zn", "3a", 0, 0, 0.2482], ["Zn", "3a", 0, 0, 0.4966], ["Zn", "3a", 0, 0, 0.7448], ["Se", "3a", 0, 0, 0.3114], ["Se", "3a", 0, 0, 0.5598], ["Se", "3a", 0, 0, 0.8081], ["S", "3a", 0, 0, 0.0602]], "relaxed_in": "r²SCAN", "starting_structure": "a calculated one from the Alexandria database"}, "ground_state": {"method": "r²SCAN", "program": "our DFT code", "energy_above_hull_meV_per_atom": 9, "magnetic_order": "none"}, "notes_on_the_results": {"notes": ["Aligned by the mean electrostatic potential, HSE06's valence-band top lies 0.35 eV below r²SCAN's, and its conduction-band bottom 0.21 eV above r²SCAN's, whose gap is 1.91 eV with the supercell's settings. Unless it is said below, a deep level stays put while those edges move, so its depth changes by that edge's shift.", "The level (0/−1) is shallow: no deeper state of its hole was found by a search that began in PBEsol, and a hydrogen-like model with a calculated band mass of 0.67 free-electron masses binds it by roughly 0.11 eV. No positive state was found to be stable in the gap (though the crossing (+1/−1) lies only 0.11 eV inside the valence band).", "At a charge of −1, it has 4 Zn at 1.98 Å, where S had 4 Zn at 2.33 to 2.39 Å.", "At a charge of +1 it or the atoms near it can rearrange, but the best such structure that was found misses being stable by 0.33 eV where it comes nearest: it has 1 S at 1.82 Å and 3 Zn at 2.03 Å, where S had 4 Zn at 2.33 to 2.39 Å (of which 1 Zn is now 4.37 Å away), and lies 1.2 Å off the site, and one S atom has moved 1.1 Å towards the defect's site.", "These energies put the crystal 9 meV per atom above its competing phases of other formulas, which is within the functional's error, so it is taken as level with them, which narrows the chemical potentials' range or fixes them.", "Only the nearest neighbours are listed, so longer bonds may be left out. HSE06 often makes so wide a gap too narrow, by a few tenths of an eV or, in the widest, by over 2 eV, so levels may lie further from one edge or both than is given, and one just inside the true gap may be missed. The edges' error also passes into the formation energies of charged states, and of those with a shallow or localised carrier."]}, "run_times": {"this_property": ["Our DFT code, r²SCAN single point (8 atoms, 64 k-points): 6 s on 4 vCPUs (Intel Xeon Platinum 8488C).", "Our DFT code, HSE06 single point (8 atoms, 64 k-points): 29 s on 16 vCPUs (AMD EPYC).", "Our DFT code, r²SCAN single point with band energies (8 atoms, 121 k-points, bands at 4 k-points): 11 s on 4 vCPUs (Intel Xeon Platinum 8488C).", "Our DFT code, r²SCAN DFPT Γ-point phonons, permittivity and Born charges with their ground state (8 atoms, 100 k-points, further k-points of its own for the field's response): 3.2 min on 4 vCPUs (AMD EPYC 7R32).", "pydefect, finite-size charge corrections, 9 runs: 2 to 3 s each on 4 vCPUs (AMD EPYC), summing to 21 s.", "Its runs, timed or not, include those on the perfect crystal, and any on an element, but not those behind its hull of competing phases."]}}